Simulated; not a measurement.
{"material": "amorphous Si₇₅Sr₂₅ oxynitride with 67% N", "nominal_atomic_percent": {"N": 38.01, "O": 18.72, "Si": 32.46, "Sr": 10.82}, "how_its_cells_were_made": "The learned potential PET-MAD-S 1.6 cooled 6 melts of about 100 atoms (starting temperature 3800 to 4300 K) at 84 to 95 K/ps, with its pressure corrected to DFT's, to 45% of their starting temperature, and then to 300 K in a few ps. VASP, in r²SCAN+rVV10 without spin, then relaxed each glass's atoms and volume at 0 K. Springs kept the hot anions from pairing. So fast a quench leaves more disorder than a real glass has, and the composition may really crystallise or unmix.", "cell": "Number 6 of 6. One cell's values scatter about the glass's.", "atoms_in_the_cell": {"N": 38, "O": 20, "Si": 33, "Sr": 11}, "structure": {"method": "A learned potential's quench, last relaxed in r²SCAN+rVV10 by our DFT code.", "cubic_cell_side_angstrom": 10.948, "positions_angstrom": {"N": [[7.97, 0.15, 0.81], [8.14, 2.95, 0.15], [4.5, 9.68, 4.14], [0.8, 6.95, 9.02], [1.85, 10.15, 4.43], [10.55, 1.72, 0.37], [4.69, 4.75, 8.58], [9.75, 6.1, 7.05], [8.69, 8.06, 4.88], [6.99, 6.97, 7.01], [8.0, 4.52, 8.48], [3.04, 10.89, 1.91], [10.38, 10.06, 5.38], [10.22, 4.11, 1.82], [3.9, 2.73, 1.57], [7.16, 8.09, 0.56], [4.83, 9.59, 0.36], [9.21, 9.47, 7.51], [5.17, 7.37, 9.4], [1.79, 4.41, 4.52], [0.34, 2.12, 4.91], [3.23, 2.02, 3.96], [5.94, 1.96, 3.28], [0.78, 6.56, 1.22], [3.53, 2.4, 9.81], [1.27, 2.22, 2.42], [9.18, 9.12, 2.32], [6.72, 9.32, 8.94], [4.76, 8.59, 6.77], [0.87, 8.34, 6.61], [2.69, 5.98, 2.64], [0.91, 0.46, 7.26], [6.59, 5.38, 10.71], [2.06, 9.15, 10.68], [1.6, 3.96, 0.4], [3.71, 5.26, 0.14], [8.39, 7.22, 9.19], [0.42, 7.88, 3.74]], "O": [[1.87, 2.96, 6.97], [1.27, 5.54, 6.96], [7.48, 5.58, 4.77], [7.53, 4.1, 2.63], [6.17, 2.77, 9.51], [9.11, 5.96, 0.37], [8.89, 0.99, 9.26], [3.6, 4.98, 5.99], [0.38, 9.64, 8.87], [7.72, 2.92, 5.2], [4.62, 4.49, 3.72], [7.65, 10.58, 5.5], [3.61, 7.05, 4.73], [8.69, 2.08, 2.83], [9.42, 6.4, 2.86], [2.7, 8.55, 2.25], [10.18, 2.75, 7.22], [9.29, 9.27, 10.36], [6.11, 7.7, 4.48], [4.92, 2.26, 7.3]], "Si": [[9.62, 7.95, 3.42], [4.68, 8.3, 5.1], [3.23, 9.53, 0.81], [5.88, 8.67, 10.39], [0.39, 2.95, 1.17], [2.82, 1.56, 2.29], [3.28, 3.5, 0.1], [8.31, 6.12, 7.91], [0.01, 9.92, 7.23], [7.37, 2.71, 3.66], [8.46, 9.46, 0.84], [1.57, 7.31, 2.6], [8.84, 9.54, 5.81], [7.39, 7.05, 5.33], [3.05, 9.88, 3.37], [3.26, 5.44, 4.22], [7.29, 3.93, 9.9], [5.01, 5.69, 9.93], [7.8, 6.69, 10.67], [0.47, 1.94, 6.58], [2.1, 4.37, 6.21], [0.76, 9.04, 5.01], [0.25, 6.88, 7.37], [0.98, 8.42, 9.71], [5.94, 8.1, 7.88], [8.92, 1.3, 10.81], [4.56, 2.89, 3.21], [8.68, 3.35, 1.7], [2.21, 5.48, 1.05], [8.46, 8.96, 8.96], [1.59, 2.76, 4.05], [4.68, 3.04, 8.7], [10.2, 5.81, 1.55]], "Sr": [[10.56, 4.3, 8.99], [1.34, 0.72, 9.71], [7.89, 1.45, 7.26], [9.74, 4.41, 5.12], [10.52, 0.38, 3.16], [6.74, 10.33, 3.32], [5.67, 1.13, 0.36], [3.47, 0.45, 6.17], [6.21, 6.1, 2.48], [5.97, 4.38, 6.34], [3.19, 6.89, 7.74]]}}, "density": {"method": "The volume that VASP's r²SCAN+rVV10 gave after the learned potential's quench.", "known_error": "It was 4% from the measured density (root mean square) in 45 oxide glasses and dense films.", "g_per_cm3": 3.47}, "thermal_conductivity": {"method": "Calculated by the harmonic theory of Allen and Feldman, in r²SCAN+rVV10 without spin, by our plane-wave PAW DFT code. That relaxed the cell's atoms again at its volume, to 0.003 eV/Å, and found its force constants by perturbation theory, at 500 eV and Γ. They were interpolated to 4×4×4 wavevectors, with the long-ranged forces of the Born charges. A mode's diffusivity sums its couplings to the others by the heat flux, and we gave that sum's delta function a Gaussian's standard deviation of 1.5 meV, which is four spacings of the lower half of the modes. The modes have Bose–Einstein statistics, and the structure is frozen at every temperature. Anharmonicity, the long free paths of sound waves, any electrons' heat and a film's interfaces are left out.", "known_error": "It usually reads low, and it failed its check on films. For about 55 bulk oxide glasses at room temperature, it gave a median 0.8 of the measured value, and 0.65 to 1.1 for eight in ten. About a quarter of those were measured as diffusivities, which we multiplied by our own heat capacities. For 19 oxide and nitride films the median was 0.8 too, but that range was 0.5 to 1.6, and it predicted the changes between one laboratory's films no better than assuming none. In–Zn and In–Ga–Zn oxides read 0.45 to 0.75, and no oxide of Hf or Zr could be checked. Other temperatures are nearly unchecked, and the cold values can be much lower still, as Si₃N₄'s was at 100 K.", "at_300_k_w_per_m_k": 0.861, "along_x_y_and_z_at_300_k_w_per_m_k": [0.865, 0.812, 0.904], "by_temperature_w_per_m_k": {"100 K": 0.363, "150 K": 0.543, "200 K": 0.68, "250 K": 0.783, "300 K": 0.861, "400 K": 0.966, "500 K": 1.03, "600 K": 1.07}}, "dielectric_response": {"method": "Perturbation theory in r²SCAN+rVV10 by our DFT code, on a shifted 2×2×2 mesh, with the ions' part from the harmonic modes at Γ. One soft mode can dominate that part in a cell.", "known_error": "These weren't themselves checked against measurements. In 356 oxide cells both constants were a median 2% above those of a method in VASP, whose static constant erred by about 25% against measured oxides. That one was 1.6 to 1.8 times too high for five of nine films with much La or Zr, and only 0.4 to 0.6 of the four highest measured constants, those of Nb₂O₅, SrTa₂O₆, LaLuO₃ and a bismuth borate.", "electronic_dielectric_constant": 3.58, "static_dielectric_constant": 9.94, "mean_born_charges_e": {"N": -2.36, "O": -2.02, "Si": 3.1, "Sr": 2.52}}, "run_times": ["r²SCAN+rVV10 relaxation, perturbation theory with a field and Allen–Feldman sums in our DFT code (102 atoms): 471 s on 16 vCPUs (AMD EPYC)."]}